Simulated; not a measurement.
{"material": "amorphous SiO₂/largely crystalline HfO₂ with an oxide layer of In", "family": "dipole layers between amorphous silica and largely crystalline hafnia", "design": {"dopant": "In", "codopant": null, "share": 50}, "added_cations_1e14_per_cm2": {"In": 7.26}, "method": "Learned potentials made this structure. NEP89 quenched the two films, and PET-MAD relaxed them, and then, with every mass set to 25 u, melted the middle of the stack at 5000 K, held it at 3200 K for 4.5 ps, cooled it to 1400 K in 9 ps and then to 100 K, and relaxed it. r²SCAN at 500 eV (PAW, Γ point, dipole correction) then relaxed it for up to 12 steps, towards 0.12 eV/Å. Atoms tagged 0 stayed where the potentials put them, and those tagged 2 moved as one body. The undoped stacks' and crystalline oxides' values were calculated beforehand in the DFT code, with the same PAW files. A threshold shift is the vacuum step of a blank, which is the same stack with a layer of HfO₂, less this stack's.", "check_against_measurements": "This method missed its check: for six elements, differences between mean shifts were 0.32 V off, where 0.25 was allowed and predicting no change gives 0.44. That supports a large change's direction, and not its size. The other quantities are unchecked. No measured shift was compared for In.", "limits": "There is no silicon channel, gate metal or fixed charge, and the layer was put at the interface by hand. The potentials have no explicit long-range electrostatics. PET-MAD's energies favour large dipoles more than r²SCAN's do, so it probably exaggerates differences between layers. The slab's free faces can set its gap. The melt's height is fixed by an assumed volume for each oxide, which the added thickness mostly repeats.", "note": "This is one small glass. Its step scatters from glass to glass by 0.6 to 1.2 V, depending on the layer, so only the mean of many is a prediction. A state's shares are as the DFT code divides it among the atoms, and another division would give other shares.", "zero_of_the_shifts": "The blank only adds HfO₂ to HfO₂, which should shift nothing, yet its vacuum step lies 0.26 ± 0.05 V from that of the stack with no layer, for an unknown cause. So the zero of these shifts is unsure by about that much, and those from the blank were mostly more negative than the measured ones. This layer's mean shift is negative from the blank and positive from the stack with no layer, so the calculation doesn't show which way it moves a threshold.", "threshold_shift_of_all_cells_V": {"mean": -0.026, "standard_error": 0.066, "cells": 124, "mean_from_the_stack_with_no_layer": 0.25}, "r2SCAN": {"vacuum_step_hafnia_less_silica_eV": -1.148, "slab_gap_eV": 2.413, "highest_filled_state_shares": {"O": 0.95, "Si": 0.0, "Hf": 0.05, "In": 0.0}, "lowest_empty_state_shares": {"O": 0.53, "Si": 0.04, "Hf": 0.01, "In": 0.42}, "threshold_shift_V": -0.191, "largest_force_left_eV_per_angstrom": 0.446, "dopants": {"In": {"effective_coordination_number": 4.59, "oxygen_bond_angstrom": 2.122, "share_of_its_oxygens_on_Si": 0.62, "share_of_its_oxygens_on_Hf": 0.42}}, "Si_O_Si_bridges": 38, "oxygens_on_one_Si": 20, "O_O_bonds": 0}, "structure_from_the_learned_potentials": {"cell_angstrom": [10.5, 10.5, 29.0], "elements": "O Si O O O O Si O O O Si O O O Si O O Si O Si O Si O O O Si O Si Si O Si Si O O O O Si O O O O O Si O O O O O Si Si Si Si O O O O O O O O Si O O Si Si Si O O Si O Si O Hf O O O Hf Hf Hf O O O Hf Hf O O O Hf Hf O O Hf O O O O Hf O O Hf Hf Hf O O O O O O Hf O Hf O O O O O Hf O Hf Hf O Hf O Hf O O O O O O Hf O Hf O O O O O Hf Hf O O O O O O In O O O O In In O In In O O O In In O In O", "tags": "10101111011001011011101010001011110111000010000100101010010000010110110022222221112212211212111112211222112221112121212121212121221122121211121111111111111111111111", "positions_angstrom": [[8.001, 4.846, 12.313], [9.276, 6.598, 8.92], [2.754, 0.358, 11.414], [2.996, 5.014, 5.203], [6.859, 2.544, 11.085], [8.497, 2.224, 13.029], [10.452, 3.982, 15.454], [6.224, 2.611, 16.385], [1.563, 6.036, 6.934], [8.525, 6.299, 10.285], [8.161, 3.238, 11.824], [9.256, 2.443, 7.488], [2.486, 1.594, 8.928], [5.874, 4.163, 14.415], [8.118, 1.306, 7.377], [5.659, 9.329, 13.033], [2.6, 4.688, 12.872], [5.619, 5.34, 8.474], [4.937, 1.134, 10.187], [3.414, 0.616, 9.929], [9.87, 6.893, 12.588], [3.418, 9.474, 7.457], [2.068, 2.028, 13.494], [8.483, 7.932, 8.402], [5.698, 1.406, 14.082], [4.455, 5.193, 5.906], [5.246, 6.572, 5.544], [1.819, 4.564, 6.271], [5.385, 2.653, 15.003], [4.248, 5.209, 7.564], [1.964, 0.496, 12.842], [0.271, 3.741, 10.35], [8.856, 3.786, 15.5], [0.353, 3.958, 13.854], [0.328, 7.123, 8.867], [3.071, 6.872, 10.403], [8.48, 6.375, 11.884], [1.247, 2.944, 11.386], [0.644, 3.569, 8.775], [4.739, 2.2, 7.62], [10.146, 8.079, 6.493], [4.772, 8.794, 6.882], [6.42, 8.822, 11.689], [6.522, 4.073, 7.955], [7.016, 1.912, 6.343], [3.622, 9.763, 9.06], [6.17, 6.789, 8.002], [0.366, 5.257, 10.784], [5.922, 2.996, 6.864], [5.887, 7.631, 6.629], [6.555, 1.193, 10.237], [8.675, 8.676, 6.976], [0.443, 0.02, 12.766], [8.685, 10.321, 7.025], [9.268, 3.206, 10.624], [0.257, 4.085, 6.168], [2.465, 3.141, 6.792], [7.518, 7.703, 12.158], [2.119, 8.528, 7.31], [7.323, 1.287, 8.792], [10.026, 3.853, 7.621], [3.101, 0.407, 6.724], [5.366, 3.873, 5.604], [4.584, 6.739, 10.86], [0.922, 7.451, 7.373], [4.76, 7.382, 16.41], [4.596, 6.636, 12.524], [9.201, 5.213, 8.022], [1.532, 3.45, 12.899], [5.33, 5.49, 10.071], [3.167, 1.871, 7.472], [7.318, 8.254, 6.139], [9.904, 2.361, 22.267], [8.55, 9.365, 23.728], [3.299, 5.861, 23.737], [8.549, 5.86, 23.729], [9.917, 5.86, 22.26], [7.248, 4.108, 23.366], [9.917, 9.362, 22.259], [7.104, 4.43, 17.976], [4.407, 9.323, 20.059], [4.424, 2.333, 20.125], [2.002, 7.611, 23.367], [7.254, 7.612, 23.359], [9.316, 7.935, 17.852], [8.491, 0.625, 21.777], [6.1, 2.363, 23.795], [0.498, 2.366, 18.354], [8.291, 7.624, 19.696], [3.241, 4.103, 21.786], [3.772, 7.15, 15.131], [1.995, 0.613, 23.374], [0.427, 5.357, 16.167], [7.903, 6.578, 15.542], [7.223, 2.27, 19.514], [3.814, 2.948, 15.296], [5.778, 9.383, 18.463], [0.847, 2.361, 23.797], [5.77, 4.109, 21.982], [5.663, 2.456, 18.326], [3.006, 4.08, 19.705], [4.665, 5.861, 22.265], [0.521, 4.109, 21.984], [6.109, 5.866, 23.787], [2.035, 0.841, 17.65], [1.942, 9.477, 19.759], [3.254, 7.613, 21.783], [5.769, 0.615, 21.983], [4.653, 2.362, 22.274], [9.736, 4.014, 18.19], [3.135, 0.632, 19.587], [4.36, 5.954, 20.153], [6.11, 9.36, 23.789], [9.667, 2.352, 20.114], [5.78, 7.613, 21.971], [7.378, 10.375, 17.741], [7.248, 0.614, 23.366], [9.908, 0.621, 18.176], [4.664, 9.363, 22.267], [0.54, 5.724, 18.19], [3.291, 2.364, 23.755], [2.882, 7.63, 19.646], [8.492, 4.102, 21.778], [8.392, 4.106, 19.648], [0.858, 5.865, 23.791], [1.894, 2.26, 19.852], [3.298, 9.364, 23.739], [4.519, 4.114, 18.34], [0.521, 0.616, 21.984], [3.24, 0.625, 21.788], [5.721, 5.827, 18.681], [1.496, 7.555, 18.054], [1.996, 4.108, 23.373], [8.541, 2.363, 23.746], [6.781, 7.551, 18.287], [0.532, 7.612, 21.974], [7.163, 5.8, 20.084], [8.504, 7.613, 21.773], [8.397, 0.496, 19.567], [7.278, 4.816, 15.916], [7.101, 9.4, 20.022], [0.857, 9.358, 23.79], [5.658, 8.726, 16.25], [9.623, 9.302, 20.144], [5.439, 8.13, 10.61], [1.812, 7.975, 13.103], [2.394, 1.507, 15.704], [5.455, 5.924, 16.529], [1.758, 4.084, 18.127], [4.697, 0.664, 18.163], [2.768, 10.347, 14.159], [4.168, 5.285, 14.076], [3.794, 8.569, 13.543], [8.629, 9.54, 14.54], [1.593, 6.464, 11.748], [0.394, 9.306, 18.355], [1.893, 5.849, 19.857], [7.053, 10.302, 11.132], [4.204, 7.58, 17.972], [7.907, 8.493, 16.312], [10.286, 8.714, 13.444], [0.637, 2.625, 16.143], [7.476, 0.555, 13.614], [9.679, 5.944, 19.921]]}, "structure_after_r2SCAN": {"cell_angstrom": [10.5, 10.5, 29.0], "elements": "O Si O O O O Si O O O Si O O O Si O O Si O Si O Si O O O Si O Si Si O Si Si O O O O Si O O O O O Si O O O O O Si Si Si Si O O O O O O O O Si O O Si Si Si O O Si O Si O Hf O O O Hf Hf Hf O O O Hf Hf O O O Hf Hf O O Hf O O O O Hf O O Hf Hf Hf O O O O O O Hf O Hf O O O O O Hf O Hf Hf O Hf O Hf O O O O O O Hf O Hf O O O O O Hf Hf O O O O O O In O O O O In In O In In O O O In In O In O", "tags": "10101111011001011011101010001011110111000010000100101010010000010110110022222221112212211212111112211222112221112121212121212121221122121211121111111111111111111111", "positions_angstrom": [[8.206, 4.876, 12.348], [9.276, 6.598, 8.92], [2.889, 0.29, 11.373], [2.996, 5.014, 5.203], [6.964, 2.603, 11.047], [8.326, 2.279, 13.17], [10.944, 4.072, 15.235], [6.656, 2.897, 16.057], [1.563, 6.036, 6.934], [8.52, 6.262, 10.264], [8.24, 3.243, 11.894], [9.256, 2.443, 7.488], [2.486, 1.594, 8.928], [6.136, 4.277, 14.046], [8.118, 1.306, 7.377], [5.795, 9.413, 12.938], [2.896, 4.801, 12.675], [5.619, 5.34, 8.474], [4.991, 1.175, 10.176], [3.477, 0.636, 9.895], [10.022, 7.066, 12.37], [3.418, 9.474, 7.457], [2.492, 2.134, 13.315], [8.483, 7.932, 8.402], [5.641, 1.438, 14.142], [4.455, 5.193, 5.906], [5.246, 6.572, 5.544], [1.819, 4.564, 6.271], [5.652, 2.883, 14.795], [4.248, 5.209, 7.564], [2.151, 0.602, 12.781], [0.372, 3.714, 10.366], [9.367, 3.859, 15.37], [0.669, 3.979, 13.609], [0.328, 7.123, 8.867], [3.155, 6.999, 10.335], [8.602, 6.417, 11.864], [1.546, 2.986, 11.217], [0.644, 3.569, 8.775], [4.739, 2.2, 7.62], [10.146, 8.079, 6.493], [4.772, 8.794, 6.882], [6.55, 8.859, 11.598], [6.522, 4.073, 7.955], [7.016, 1.912, 6.343], [3.622, 9.763, 9.06], [6.17, 6.789, 8.002], [0.411, 5.238, 10.785], [5.922, 2.996, 6.864], [5.887, 7.631, 6.629], [6.609, 1.241, 10.242], [8.675, 8.676, 6.976], [0.599, 0.253, 12.726], [8.685, 10.321, 7.025], [9.456, 3.077, 10.817], [0.257, 4.085, 6.168], [2.465, 3.141, 6.792], [7.607, 7.731, 12.108], [2.119, 8.528, 7.31], [7.323, 1.287, 8.792], [10.026, 3.853, 7.621], [3.101, 0.407, 6.724], [5.366, 3.873, 5.604], [4.665, 6.819, 10.798], [0.922, 7.451, 7.373], [5.276, 7.608, 16.119], [4.719, 6.77, 12.454], [9.201, 5.213, 8.022], [1.897, 3.526, 12.7], [5.355, 5.51, 10.065], [3.167, 1.871, 7.472], [7.318, 8.254, 6.139], [10.594, 2.554, 21.914], [9.239, 9.558, 23.375], [3.988, 6.053, 23.385], [9.238, 6.053, 23.376], [10.606, 6.052, 21.908], [7.937, 4.301, 23.014], [10.606, 9.555, 21.906], [7.82, 4.722, 17.557], [5.082, 9.527, 19.72], [5.102, 2.448, 19.774], [2.692, 7.803, 23.015], [7.943, 7.804, 23.006], [9.877, 8.302, 17.408], [9.18, 0.818, 21.424], [6.789, 2.556, 23.443], [1.101, 2.532, 18.076], [8.978, 7.865, 19.314], [3.93, 4.296, 21.434], [4.107, 7.35, 15.019], [2.684, 0.806, 23.022], [1.035, 5.467, 15.821], [8.454, 6.529, 14.904], [7.859, 2.653, 19.345], [4.119, 3.309, 15.162], [6.368, 9.638, 18.153], [1.536, 2.554, 23.444], [6.459, 4.301, 21.63], [6.354, 2.461, 18.056], [3.727, 4.234, 19.338], [5.354, 6.054, 21.912], [1.21, 4.301, 21.632], [6.798, 6.059, 23.434], [2.474, 0.855, 17.379], [2.57, 9.617, 19.471], [3.943, 7.806, 21.43], [6.458, 0.808, 21.63], [5.342, 2.555, 21.921], [10.42, 4.206, 17.886], [3.714, 0.777, 19.285], [5.032, 6.142, 19.803], [6.8, 9.552, 23.436], [10.332, 2.552, 19.786], [6.469, 7.805, 21.618], [7.608, 11.185, 17.737], [7.937, 0.806, 23.013], [10.398, 0.853, 17.844], [5.354, 9.555, 21.914], [1.248, 5.848, 17.851], [3.98, 2.557, 23.403], [3.494, 7.781, 19.334], [9.181, 4.295, 21.426], [9.023, 4.373, 19.293], [1.547, 6.057, 23.439], [2.557, 2.434, 19.516], [3.988, 9.557, 23.386], [5.272, 4.26, 18.038], [1.21, 0.808, 21.631], [3.929, 0.817, 21.435], [6.379, 6.008, 18.312], [2.078, 7.731, 17.752], [2.685, 4.301, 23.021], [9.23, 2.556, 23.394], [7.427, 7.787, 17.877], [1.221, 7.804, 21.621], [7.818, 6.05, 19.719], [9.194, 7.806, 21.421], [8.998, 0.803, 19.293], [7.726, 4.828, 15.485], [7.787, 9.579, 19.605], [1.546, 9.551, 23.437], [6.216, 8.932, 15.923], [10.298, 9.508, 19.78], [5.559, 8.186, 10.519], [1.917, 8.087, 12.953], [2.921, 1.617, 15.482], [6.019, 6.164, 16.147], [2.462, 4.212, 17.767], [5.099, 0.819, 17.752], [2.922, 10.401, 14.084], [4.356, 5.394, 14.038], [3.889, 8.645, 13.374], [8.799, 9.61, 14.307], [1.668, 6.512, 11.642], [1.039, 9.569, 17.966], [2.57, 5.981, 19.508], [7.161, 10.347, 11.067], [4.818, 7.783, 17.692], [8.398, 8.27, 15.907], [10.449, 8.894, 13.21], [1.175, 2.74, 15.901], [7.389, 0.498, 13.613], [10.359, 6.195, 19.522]]}, "run_times": ["melt and quench of 2 cells with the learned potential PET-MAD, 64 runs (164 atoms): 2,241 to 4,167 s each on 4 vCPUs (AMD EPYC, Intel Xeon).", "r²SCAN relaxation, 127 runs (164 atoms): 98 to 1,196 s each on 16 vCPUs (AMD EPYC, Intel Xeon).", "HSE06 single point, 4 runs (164 atoms): 420 to 508 s each on 16 vCPUs (AMD EPYC)."]}